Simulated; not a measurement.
{"formula": "Y10Ga3Sb3", "space_group": "P-62m", "property": "plasma frequency and Fermi velocity", "method": {"name": "r²SCAN", "program": "The DFT code and BoltzTraP2 26.3.1", "known_error": "In our tests on 28 metals, its plasma frequencies missed the measured ones by 13% in the median and were mostly too high, most of all in the magnets Fe and FeSn, at 1.7 and 2.6 times the measured."}, "notes": ["BoltzTraP2 interpolated the bands from 297 irreducible k-points. The sums over the Fermi surface are at 300 K, without spin–orbit coupling. The plasma frequency is Drude's, unscreened. All electrons are taken to have one mean free path λ, which isn't calculated. Correlations that make electrons heavier are left out.", "These are the figures of the magnetic order that is given, and can change much with that order."], "caution": "The crystal's structure or ground state is in some doubt; see the notes after the results.", "structure": {"cell": {"a": 8.756, "c": 6.529}, "sites": [["Y", "3f", 0.2408, 0, 0], ["Y", "3g", 0.7604, 0, 0.5], ["Y", "4h", "1/3", "2/3", 0.2399], ["Ga", "3f", 0.6069, 0, 0], ["Sb", "3g", 0.3967, 0, 0.5]], "relaxed_in": "r²SCAN", "starting_structure": "a calculated one from the Alexandria database"}, "values": {"plasma_frequency_eV": 1.49, "rms_fermi_velocity_1e5_m_per_s": 2.27, "resistivity_times_mean_free_path_1e-16_ohm_m2": 55.0, "lowest_plasma_frequency_eV": 1.2, "highest_plasma_frequency_eV": 1.61, "resistivity_times_mean_free_path_along_best_axis_1e-16_ohm_m2": 49.5, "resistivity_times_mean_free_path_along_worst_axis_1e-16_ohm_m2": 70.5, "spin_polarisation_of_current_percent": 23}, "ground_state": {"method": "r²SCAN", "program": "dft", "energy_above_hull_meV_per_atom": 2, "magnetic_order": "ferromagnetic", "kind_of_order_is_decided_in_this_method": false}, "notes_on_the_results": {"notes": ["The plasma frequency is 1.61 eV in the ab plane and 1.20 along c, with a root mean square of 1.49.", "The resistivity times λ is 49.5 × 10⁻¹⁶ Ω m² in the ab plane and 70.5 along c, with a harmonic mean of 55.0.", "The mean plasma frequency is 1.17 eV for the majority spin and 0.92 eV for the minority spin, which add in squares. In these sums the two spins have 0.18 and 0.27 states per eV and atom, with root-mean-square velocities of 2.83 and 1.81 × 10⁵ m/s. With one relaxation time, the current's spin polarisation is 23%, in favour of the majority spin.", "The remaining notes are on the crystal's structure and ground state.", "The magnetic order is undecided, since the lowest states are too close to rank with confidence. DFT often gives a metal weak moments that the real one lacks, so this one's may not be real."]}, "run_times": {"this_property": ["r²SCAN single point with band energies, 7 runs (16 atoms, 288 k-points, spin-polarised): from 56 s (bands at 24 k-points) to 2.5 min (bands at 320 k-points) on 16 vCPUs (AMD EPYC), summing to 13 min.", "BoltzTraP2, band interpolation and Boltzmann transport, 4 runs (16 atoms): from 3 s (15 bands, 24 irreducible k-points) to 5 s (16 bands, 297 irreducible k-points) on 4 vCPUs (Intel Xeon), summing to 16 s.", "Together these used 3.5 vCPU-hours."]}}